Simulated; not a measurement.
{"material": "amorphous SiO₂/largely crystalline HfO₂ with an oxide layer of 50% Tb and 50% Zr", "family": "dipole layers between amorphous silica and largely crystalline hafnia", "design": {"dopant": "Zr", "codopant": "Tb", "share": 50}, "added_cations_1e14_per_cm2": {"Tb": 3.63, "Zr": 3.63}, "method": "Learned potentials made this structure. NEP89 quenched the two films, and PET-MAD relaxed them, and then, with every mass set to 25 u, melted the middle of the stack at 5000 K, held it at 3200 K for 4.5 ps, cooled it to 1400 K in 9 ps and then to 100 K, and relaxed it. r²SCAN in our DFT code at 500 eV (PAW, Γ point, dipole correction) then relaxed it for up to 12 steps, towards 0.12 eV/Å. Atoms tagged 0 stayed where the potentials put them, and those tagged 2 moved as one body. The undoped stacks' and crystalline oxides' values were calculated beforehand in our DFT code, with the same PAW files. A threshold shift is the vacuum step of a blank, which is the same stack with a layer of HfO₂, less this stack's. The learned potential is poor for open 4f shells, so it melted Y in place of Tb, and only the DFT relaxation tells the two apart. There Tb is trivalent, with its 4f electrons held in the core, so their levels are left out of the gap.", "check_against_measurements": "This method missed its check: for six elements, differences between mean shifts were 0.32 V off, where 0.25 was allowed and predicting no change gives 0.44. That supports a large change's direction, and not its size. The other quantities are unchecked. No measured shift was compared for Tb. No measured shift was compared for Zr.", "limits": "There is no silicon channel, gate metal or fixed charge, and the layer was put at the interface by hand. The potentials have no explicit long-range electrostatics. PET-MAD's energies favour large dipoles more than r²SCAN's do, so it probably exaggerates differences between layers. The slab's free faces can set its gap. The melt's height is fixed by an assumed volume for each oxide, which the added thickness mostly repeats.", "note": "This is one small glass. Its step scatters from glass to glass by 0.6 to 1.2 V, depending on the layer, so only the mean of many is a prediction. A state's shares are as our DFT code divides it among the atoms, and another division would give other shares.", "caution": "Some of these results are doubtful; see the notes after them.", "zero_of_the_shifts": "The blank only adds HfO₂ to HfO₂, which should shift nothing, yet its vacuum step lies 0.26 ± 0.05 V from that of the stack with no layer, for an unknown cause. So the zero of these shifts is unsure by about that much, and those from the blank were mostly more negative than the measured ones.", "threshold_shift_of_all_cells_V": {"mean": -0.348, "standard_error": 0.06, "cells": 125, "mean_from_the_stack_with_no_layer": -0.085}, "r2SCAN": {"vacuum_step_hafnia_less_silica_eV": -1.998, "slab_gap_eV": 3.856, "highest_filled_state_shares": {"O": 0.95, "Si": 0.02, "Hf": 0.0, "Zr": 0.01, "Tb": 0.01}, "lowest_empty_state_shares": {"O": 0.43, "Si": 0.0, "Hf": 0.36, "Zr": 0.2, "Tb": 0.01}, "threshold_shift_V": 0.169, "largest_force_left_eV_per_angstrom": 0.06, "dopants": {"Tb": {"effective_coordination_number": 5.56, "oxygen_bond_angstrom": 2.303, "share_of_its_oxygens_on_Si": 0.37, "share_of_its_oxygens_on_Hf": 0.63}, "Zr": {"effective_coordination_number": 5.16, "oxygen_bond_angstrom": 2.084, "share_of_its_oxygens_on_Si": 0.53, "share_of_its_oxygens_on_Hf": 0.42}}, "Si_O_Si_bridges": 41, "oxygens_on_one_Si": 14, "O_O_bonds": 0}, "structure_from_the_learned_potentials": {"cell_angstrom": [10.5, 10.5, 29.0], "elements": "O O Si O O Si O O O O Si Si O Si O O Si Si Si O Si O O O Si Si O O O O Si Si O O O O Si O O O O O Si O Si Si O Si O O O O Si O O O O O O O O Si O Si Si Si O O Si O O O O O Hf O O O O O O Hf Hf Hf Hf O Hf Hf O O O O O O O Hf O Hf O O O O O O Hf O Hf Hf O O Hf O Hf O O O O O Hf Hf Hf O O Hf O O O Hf O O O Hf Hf O O Hf O O O O Hf Hf O O Zr Zr O O O O Zr O Tb Tb O O O Tb O O O Zr Tb O O O", "tags": "1001110011011110011100101001010001101000000101000011000101100111111101012112212121111221111122222121122112221122212211111111222211122122121122221111111111111111111111", "positions_angstrom": [[7.191, 9.234, 16.689], [4.109, 6.675, 7.323], [1.584, 4.051, 7.846], [8.826, 9.478, 12.121], [5.945, 3.379, 10.736], [2.91, 3.683, 10.32], [2.352, 7.379, 5.57], [8.678, 5.124, 7.463], [3.411, 2.236, 9.837], [8.94, 3.544, 9.608], [1.629, 8.667, 6.29], [7.812, 7.727, 16.541], [2.832, 8.306, 10.27], [1.605, 9.009, 9.465], [9.829, 2.135, 15.747], [1.655, 8.47, 7.917], [7.398, 9.168, 8.379], [2.066, 10.334, 13.467], [8.015, 0.022, 11.166], [2.74, 3.554, 11.924], [3.836, 0.393, 6.148], [2.869, 3.189, 7.378], [5.482, 7.111, 13.99], [0.127, 3.354, 7.682], [5.114, 6.779, 12.438], [7.943, 5.652, 6.099], [7.91, 9.407, 5.279], [0.324, 8.806, 10.48], [6.96, 10.434, 7.459], [5.065, 8.174, 11.629], [5.672, 6.67, 7.743], [6.789, 10.482, 5.838], [5.194, 10.15, 5.598], [1.936, 0.106, 9.353], [2.464, 1.348, 13.921], [5.534, 3.272, 6.504], [10.399, 9.114, 12.057], [0.074, 8.82, 5.802], [6.182, 8.06, 8.439], [6.534, 6.389, 6.412], [7.602, 4.289, 5.227], [2.514, 9.981, 5.896], [3.943, 3.288, 6.149], [4.393, 10.385, 10.264], [9.007, 8.393, 6.005], [3.887, 9.146, 11.177], [3.984, 0.674, 7.754], [2.973, 6.073, 6.317], [8.116, 2.613, 7.13], [3.692, 1.853, 5.394], [0.115, 2.998, 11.853], [1.64, 4.164, 9.467], [9.042, 3.619, 7.978], [3.614, 4.779, 5.495], [7.008, 1.477, 5.194], [6.04, 5.852, 11.467], [8.846, 6.849, 5.452], [3.674, 6.003, 12.603], [8.162, 3.266, 12.196], [8.65, 8.45, 7.604], [5.913, 5.393, 8.711], [3.433, 0.753, 9.267], [9.002, 1.219, 10.714], [9.249, 2.808, 11.048], [3.427, 4.474, 13.06], [5.568, 4.856, 10.23], [0.234, 8.005, 13.19], [3.953, 4.881, 10.094], [7.038, 2.917, 5.964], [7.633, 9.658, 9.863], [1.665, 5.462, 7.068], [4.845, 3.801, 13.559], [0.461, 5.996, 23.8], [9.361, 4.163, 18.124], [2.486, 4.244, 19.75], [8.101, 7.737, 21.791], [5.38, 0.742, 21.986], [1.746, 2.9, 16.164], [8.145, 2.485, 23.745], [1.359, 4.511, 17.964], [0.455, 2.496, 23.805], [5.271, 9.652, 18.13], [2.658, 7.81, 19.646], [0.006, 6.019, 18.363], [5.178, 5.839, 18.335], [0.454, 9.498, 23.806], [6.853, 4.236, 23.372], [7.888, 7.718, 19.773], [6.562, 0.913, 17.954], [4.195, 7.701, 18.061], [4.284, 5.52, 16.299], [6.733, 9.323, 19.533], [8.101, 4.234, 21.787], [8.145, 9.482, 23.751], [5.38, 4.242, 21.982], [1.603, 7.747, 23.377], [0.13, 0.744, 21.989], [2.55, 0.804, 19.703], [2.851, 7.753, 21.79], [4.041, 9.45, 20.038], [9.25, 0.916, 18.097], [8.101, 0.733, 21.793], [5.38, 7.745, 21.984], [9.141, 2.479, 20.199], [5.187, 2.502, 18.462], [0.128, 7.746, 21.99], [4.265, 2.492, 22.272], [6.851, 7.737, 23.376], [6.764, 0.647, 11.982], [6.964, 2.236, 14.635], [1.601, 0.746, 23.38], [8.15, 5.981, 23.746], [9.516, 2.491, 22.274], [6.692, 2.53, 19.888], [5.704, 2.49, 23.8], [2.896, 9.498, 23.75], [3.944, 2.435, 20.18], [1.414, 2.51, 19.543], [7.969, 4.153, 19.596], [0.069, 9.659, 18.294], [0.25, 2.583, 17.54], [1.375, 0.673, 17.778], [6.468, 4.116, 17.869], [7.92, 0.853, 19.651], [2.852, 4.244, 21.786], [2.902, 5.997, 23.741], [2.899, 2.5, 23.748], [9.518, 5.99, 22.274], [9.258, 5.997, 20.101], [1.076, 7.837, 18.137], [4.006, 6.09, 20.105], [9.514, 9.493, 22.277], [6.85, 0.737, 23.377], [4.676, 2.455, 16.44], [5.708, 5.99, 23.796], [4.268, 5.993, 22.268], [6.738, 6.05, 19.622], [0.13, 4.241, 21.988], [1.456, 6.053, 19.882], [1.495, 9.583, 19.866], [1.606, 4.244, 23.375], [4.264, 9.494, 22.275], [5.703, 9.49, 23.803], [2.851, 0.751, 21.793], [4.409, 7.57, 15.647], [6.43, 2.518, 12.55], [9.258, 9.467, 19.997], [2.502, 7.105, 15.392], [0.405, 6.039, 16.24], [3.97, 0.746, 18.237], [2.232, 5.066, 16.116], [0.701, 10.472, 12.582], [0.725, 2.685, 13.881], [8.119, 0.745, 16.092], [2.219, 4.445, 14.17], [3.943, 4.206, 18.407], [4.468, 9.545, 16.21], [5.909, 3.903, 15.58], [10.065, 9.46, 16.353], [1.836, 9.619, 14.895], [3.215, 9.658, 12.564], [0.359, 7.944, 15.219], [3.023, 0.935, 16.108], [6.43, 6.818, 16.765], [8.767, 7.42, 15.308], [8.775, 7.44, 17.936]]}, "structure_after_r2SCAN": {"cell_angstrom": [10.5, 10.5, 29.0], "elements": "O O Si O O Si O O O O Si Si O Si O O Si Si Si O Si O O O Si Si O O O O Si Si O O O O Si O O O O O Si O Si Si O Si O O O O Si O O O O O O O O Si O Si Si Si O O Si O O O O O Hf O O O O O O Hf Hf Hf Hf O Hf Hf O O O O O O O Hf O Hf O O O O O O Hf O Hf Hf O O Hf O Hf O O O O O Hf Hf Hf O O Hf O O O Hf O O O Hf Hf O O Hf O O O O Hf Hf O O Zr Zr O O O O Zr O Tb Tb O O O Tb O O O Zr Tb O O O", "tags": "1001110011011110011100101001010001101000000101000011000101100111111101012112212121111221111122222121122112221122212211111111222211122122121122221111111111111111111111", "positions_angstrom": [[7.306, 9.395, 16.452], [4.109, 6.675, 7.323], [1.584, 4.051, 7.846], [8.973, 9.544, 12.104], [6.042, 3.324, 10.63], [2.914, 3.713, 10.302], [2.352, 7.379, 5.57], [8.678, 5.124, 7.463], [3.384, 2.252, 9.859], [8.907, 3.577, 9.585], [1.629, 8.667, 6.29], [7.957, 7.905, 16.274], [2.884, 8.349, 10.265], [1.65, 9.015, 9.437], [10.014, 2.325, 15.476], [1.655, 8.47, 7.917], [7.398, 9.168, 8.379], [2.222, 10.396, 13.288], [8.091, 0.008, 11.129], [2.716, 3.682, 11.912], [3.836, 0.393, 6.148], [2.869, 3.189, 7.378], [5.724, 7.225, 13.8], [0.127, 3.354, 7.682], [5.312, 6.847, 12.281], [7.943, 5.652, 6.099], [7.91, 9.407, 5.279], [0.331, 8.752, 10.359], [6.96, 10.434, 7.459], [5.244, 8.193, 11.4], [5.672, 6.67, 7.743], [6.789, 10.482, 5.838], [5.194, 10.15, 5.598], [1.958, 0.115, 9.356], [2.601, 1.439, 13.655], [5.534, 3.272, 6.504], [10.524, 9.115, 11.93], [0.074, 8.82, 5.802], [6.182, 8.06, 8.439], [6.534, 6.389, 6.412], [7.602, 4.289, 5.227], [2.514, 9.981, 5.896], [3.943, 3.288, 6.149], [4.451, 10.442, 10.225], [9.007, 8.393, 6.005], [4.013, 9.16, 11.101], [3.984, 0.674, 7.754], [2.973, 6.073, 6.317], [8.116, 2.613, 7.13], [3.692, 1.853, 5.394], [0.209, 2.967, 11.649], [1.668, 4.235, 9.453], [9.042, 3.619, 7.978], [3.614, 4.779, 5.495], [7.008, 1.477, 5.194], [6.191, 5.812, 11.393], [8.846, 6.849, 5.452], [3.832, 6.154, 12.486], [8.257, 3.234, 12.145], [8.65, 8.45, 7.604], [5.913, 5.393, 8.711], [3.442, 0.778, 9.259], [9.021, 1.212, 10.594], [9.293, 2.784, 10.957], [3.56, 4.629, 12.926], [5.645, 4.813, 10.195], [0.413, 8.023, 13.052], [4.026, 4.852, 10.139], [7.038, 2.917, 5.964], [7.676, 9.606, 9.872], [1.665, 5.462, 7.068], [4.96, 3.909, 13.369], [0.597, 6.213, 23.484], [9.464, 4.38, 17.821], [2.62, 4.433, 19.453], [8.237, 7.954, 21.475], [5.517, 0.959, 21.67], [1.93, 3.072, 15.97], [8.282, 2.702, 23.43], [1.44, 4.669, 17.743], [0.592, 2.713, 23.489], [5.438, 9.87, 17.819], [2.794, 8.022, 19.326], [0.133, 6.218, 18.079], [5.326, 6.051, 18.047], [0.59, 9.716, 23.49], [6.989, 4.453, 23.057], [8.019, 7.934, 19.473], [6.705, 1.12, 17.66], [4.349, 7.905, 17.749], [4.49, 5.721, 16.007], [6.87, 9.535, 19.251], [8.237, 4.451, 21.472], [8.281, 9.699, 23.436], [5.516, 4.458, 21.667], [1.739, 7.964, 23.061], [0.267, 0.961, 21.673], [2.692, 0.991, 19.397], [2.987, 7.97, 21.474], [4.179, 9.664, 19.73], [9.399, 1.125, 17.813], [8.237, 0.95, 21.477], [5.516, 7.962, 21.669], [9.281, 2.696, 19.88], [5.32, 2.714, 18.15], [0.264, 7.963, 21.674], [4.401, 2.709, 21.956], [6.988, 7.954, 23.06], [6.849, 0.606, 11.975], [7.078, 2.353, 14.482], [1.737, 0.963, 23.064], [8.286, 6.198, 23.43], [9.652, 2.708, 21.958], [6.824, 2.734, 19.592], [5.84, 2.707, 23.484], [3.033, 9.715, 23.434], [4.073, 2.675, 19.861], [1.554, 2.689, 19.273], [8.091, 4.369, 19.289], [0.2, 9.867, 18.004], [0.382, 2.77, 17.278], [1.522, 0.856, 17.504], [6.595, 4.334, 17.614], [8.056, 1.07, 19.346], [2.988, 4.462, 21.471], [3.038, 6.214, 23.425], [3.035, 2.717, 23.433], [9.654, 6.208, 21.958], [9.399, 6.212, 19.809], [1.221, 8.054, 17.794], [4.152, 6.289, 19.8], [9.65, 9.71, 21.962], [6.986, 0.954, 23.061], [4.831, 2.705, 16.159], [5.844, 6.207, 23.481], [4.405, 6.21, 21.952], [6.876, 6.271, 19.337], [0.266, 4.458, 21.673], [1.611, 6.283, 19.57], [1.635, 9.771, 19.579], [1.742, 4.461, 23.059], [4.4, 9.711, 21.96], [5.839, 9.707, 23.488], [2.987, 0.968, 21.478], [4.556, 7.774, 15.376], [6.506, 2.499, 12.448], [9.397, 9.677, 19.701], [2.666, 7.268, 15.215], [0.57, 6.174, 16.003], [4.128, 0.956, 17.946], [2.447, 5.227, 15.975], [0.918, 10.45, 12.324], [0.923, 2.893, 13.652], [8.3, 0.879, 15.792], [2.385, 4.65, 14.058], [4.016, 4.435, 18.046], [4.637, 9.754, 15.918], [6.134, 4.156, 15.32], [10.138, 9.668, 16.089], [1.938, 9.772, 14.747], [3.453, 9.628, 12.562], [0.516, 8.078, 15.053], [3.178, 1.133, 15.845], [6.601, 6.983, 16.516], [8.919, 7.583, 15.057], [8.933, 7.639, 17.661]]}, "notes_on_the_results": {"known_limit": "Where our DFT code holds a lanthanide's 4f shell in the core, it uses pslibrary's PAW files with an added f projector. That projector was set by agreement with VASP, so a repeat in VASP isn't wholly independent. "}, "run_times": ["melt and quench of 2 cells with the learned potential PET-MAD, 64 runs (166 atoms): 2,493 to 5,575 s each on 4 vCPUs (AMD EPYC, Intel Xeon).", "r²SCAN relaxation in our DFT code, 127 runs (166 atoms): 112 to 939 s each on 16 vCPUs (AMD EPYC, Intel Xeon).", "HSE06 single point in our DFT code, 4 runs (166 atoms): 434 to 899 s each on 16 vCPUs (AMD EPYC, Intel Xeon)."]}